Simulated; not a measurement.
{"formula": "Ba2LaMoO6", "space_group": "C2/m", "property": "effective masses", "method": {"name": "r²SCAN+U without spin–orbit coupling or phonons, as the bare bands' conductivity masses, averaged over each edge's carriers at 300 K", "program": "The DFT code and BoltzTraP2 26.3.1"}, "notes": ["A carrier's mass is the harmonic mean over directions.", "The distance to the next band is the least at one k-point, among the states within 0.1 eV of the edge.", "The moments are held in their order, which a real crystal may have lost at 300 K. Another order, even of nearly the same energy, can halve or double a heavy mass.", "These masses can depend strongly on the U, and with the same U two codes differed by a quarter in one of our tests. Real carriers in such a crystal may hop as small polarons, which are left out.", "The remaining notes are on the crystal's structure and ground state.", "The gap in r²SCAN+U may be too narrow, but a U on Mo or W can also open a gap in a crystal that is really a metal.", "r²SCAN+U can choose the wrong magnetic order, or give one to a crystal that really has none.", "A U can give moments to a compound with one d electron that really has none, as it does the metal SrVO₃, and VO₂, whose ions really pair.", "With a U, an order of the d orbitals can distort a crystal far more than it really does."], "caution": "Some of these results are doubtful; see the notes after them.", "values": {"electron_mass_mₑ": 1.3, "electron_masses_by_direction_mₑ": {"along b": 0.84, "along a": 0.9, "normal to the ab plane": 46}, "electron_density_of_states_mass_mₑ": 2.1, "effective_density_of_conduction_states_at_300_K_per_cm3": 7.4e+19, "distance_to_the_next_conduction_band_of_its_spin_eV": 0.2, "hole_mass_mₑ": 6.9, "hole_masses_by_direction_mₑ": {"along b": 4.9, "normal to the ab plane": 5.2, "along a": 30}, "hole_density_of_states_mass_mₑ": 13, "effective_density_of_valence_states_at_300_K_per_cm3": 1.2e+21, "distance_to_the_next_valence_band_of_its_spin_eV": 1.56}, "structure": {"cell": {"a": 8.47, "b": 8.771, "c": 6.031, "beta": 134.56}, "sites": [["Ba", "4g", 0, 0.2525, 0], ["La", "2c", 0, 0, 0.5], ["Mo", "2d", 0, 0.5, 0.5], ["O", "4h", 0, 0.2688, 0.5], ["O", "4i", 0.2292, 0, 0.3986], ["O", "4i", 0.3213, 0, 0.0408]], "relaxed_in": "r²SCAN+U (U = 2.7 eV on Mo)", "starting_structure": "a guess, made by putting other elements into another crystal's structure, and relaxing or resizing it with learned potentials"}, "ground_state": {"method": "r²SCAN+U", "program": "dft", "energy_above_hull_meV_per_atom": 18, "magnetic_order": "antiferromagnetic"}, "notes_on_the_results": {"notes": ["The magnetic cell is twice as large as the crystal's primitive cell. That folds the bands, so the next band can be the same one, brought from another wavevector.", "The remaining notes are on the crystal's structure and ground state.", "The crystal's relaxation began in space group I4/m with 10 atoms in the primitive cell, and didn't keep that symmetry."], "on_the_method": {"known_error": "We have no test on magnets or on bands as narrow as its holes', whose masses depend strongly on the functional and the U, and whose real carriers often hop as small polarons."}}, "run_times": {"this_property": ["r²SCAN+U single point with band energies, 6 runs (20 atoms, 108 k-points, spin-polarised): from 12 s (bands at 1 k-point) to 91 s (bands at 320 k-points) on 16 vCPUs (AMD EPYC), summing to 4.7 min.", "BoltzTraP2, band interpolation and Boltzmann transport (20 atoms, 8 bands, 575 irreducible k-points): 4 s on 4 vCPUs (AMD EPYC).", "Together these used 75 vCPU-minutes."]}}